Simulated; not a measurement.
{"formula": "Cs4AuH2Cl", "space_group": "P2/m", "property": "relaxed structure and formation energy", "method": {"name": "r²SCAN+rVV10", "program": "our DFT code"}, "notes": ["A learned potential took the relaxation's first steps, and DFT finished it. No distortion of lower symmetry was looked for, except any that an order of spins or orbitals brings, so the crystal may be unstable against one.", "The values with spin–orbit coupling rest on a further run, with no atom moved. All the others leave it out. In our tests on six compounds, our DFT code and VASP differed by 0.01 eV per atom on average in the coupling's effect on the formation energy.", "The hull is built from a list of measured and predicted phases of these elements, in the same method. Most of those were relaxed by a learned potential and then loosely by DFT, which in a few left the potential's cell as it was.", "In our tests the cohesive energies of 22 transition metals missed by 0.4 eV per atom on average, and a compound carries its elements' errors in proportion.", "The formation energy leaves out zero-point energy, which matters with so much hydrogen.", "A label such as Cs1 counts that element's sites, in the structure's order.", "The formation energy is relative to bcc Cs, fcc Au, H₂ molecules and Cl₂ molecules.", "Our list of phases has no other structure of this formula, so none was compared.", "In our tests on compounds of Rh, Ir, Pd, Pt or Au with oxygen or a halogen, the gap in r²SCAN+rVV10 was typically 30 to 50% narrower than HSE06's, which may itself be too wide."], "values": {"formation_energy_eV_per_atom": -0.765, "energy_above_hull_meV_per_atom": 51, "cohesive_energy_eV_per_atom": 2.38, "band_gap_eV": 2.42, "gap_is_direct": true, "least_direct_gap_eV": 2.42, "density_g_per_cm3": 4.29, "volume_Å3_per_atom": 37.05, "magnetic_order": "none", "formation_energy_with_spin_orbit_eV_per_atom": -0.749, "band_gap_with_spin_orbit_eV": 2.35, "least_direct_gap_with_spin_orbit_eV": 2.35, "dimensions_of_bonding": 3, "is_polar": false, "nearest_neighbours_Å": {"Cs–H": 3.17, "Cs–Cl": 3.45, "Cs–Au": 3.5}, "neighbours": {"Cs1": "3 H (1 at 3.18 and 2 at 3.23 Å), 2 Cl at 3.45 Å and 1 Au at 3.50 Å", "Cs2": "3 H (2 at 3.17 and 1 at 3.24 Å), 1 Cl at 3.45 Å and 2 Au at 3.51 Å [CsH₃Cl, with angles of 91, 94, 95 and 172°]", "Au": "6 Cs (2 at 3.50 and 4 at 3.51 Å) [octahedron, angles 83 to 97°]", "H1": "6 Cs (4 at 3.23 and 2 at 3.24 Å)", "H2": "6 Cs (4 at 3.17 and 2 at 3.18 Å)", "Cl": "6 Cs at 3.45 Å"}, "lowest_mixture_of_other_formulas": [{"formula": "CsH", "space_group": "Pm-3m", "share_of_atoms": 0.5, "formation_energy_eV_per_atom": -0.3, "structure_is_from": "the Materials Project"}, {"formula": "CsCl", "space_group": "Pm-3m", "share_of_atoms": 0.25, "formation_energy_eV_per_atom": -2.341, "structure_is_from": "the Materials Project"}, {"formula": "CsAu", "space_group": "Cmcm", "share_of_atoms": 0.25, "formation_energy_eV_per_atom": -0.321, "structure_is_from": "Alexandria"}], "energy_above_that_mixture_meV_per_atom": 51}, "structure": {"cell": {"a": 8.166, "b": 4.672, "c": 8.219, "beta": 109.06}, "sites": [["Cs", "2m", 0.2459, 0, 0.722], ["Cs", "2n", 0.2679, 0.5, 0.283], ["Au", "1a", 0, 0, 0], ["H", "1f", 0, 0.5, 0.5], ["H", "1g", 0.5, 0, 0.5], ["Cl", "1e", 0.5, 0.5, 0]], "relaxed_in": "r²SCAN+rVV10", "before_relaxation": {"source": "a calculated one from the Alexandria database", "space_group": "P2/m", "cell": {"a": 8.385, "b": 4.807, "c": 8.43, "beta": 109.2}, "sites": [["Cs", "2m", 0.2485, 0, 0.7262], ["Cs", "2n", 0.2676, 0.5, 0.2799], ["Au", "1a", 0, 0, 0], ["H", "1f", 0, 0.5, 0.5], ["H", "1g", 0.5, 0, 0.5], ["Cl", "1e", 0.5, 0.5, 0]]}}, "notes_on_the_results": {"notes": ["The CsH in the mixture lies 7 meV per atom below a measured form, which is in space group Fm-3m (COD 9008622).", "The CsAu in the mixture lies 4 meV per atom below a measured form, which is in space group Pm-3m (COD 1517937).", "No moments survive from a start with parallel spins.", "The band gap is direct, at the zone-boundary point k = (0.5, 0.5, −0.5). Here k is in the reciprocal axes of the conventional cell."], "on_the_method": {"known_error": "On compounds with a large volume per atom in our tests, it missed measured formation enthalpies by 0.06 eV per atom and volumes by 1.7% on average. Its competing phases and elements may have used any of our builds. Put on one zero, their energies agreed within 0.13 meV per atom in nine of ten, but about one magnetic run in fifty ended in another state."}}, "run_times": {"relaxation_and_ground_state": ["The learned potential PET-MAD, first guess at the structure, which DFT may not use (8 atoms): 17 s on 4 vCPUs (AMD EPYC).", "Our DFT code, r²SCAN+rVV10 single point, 2 runs (8 atoms): 9 s (24 k-points) and 15 s (32 k-points, spin-polarised) on 4 vCPUs (Intel Xeon).", "Our DFT code, r²SCAN+rVV10 relaxation (8 atoms, 32 k-points, 6 steps): 19 s on 4 vCPUs (Intel Xeon).", "Our DFT code, r²SCAN+rVV10 relaxation (8 atoms, 120 k-points, 2 steps): 8 s on 16 vCPUs (Intel Xeon).", "Our DFT code, r²SCAN+rVV10 single point with band energies (8 atoms, 32 k-points, bands at 89 k-points): 15 s on 16 vCPUs (Intel Xeon).", "Our DFT code, r²SCAN+rVV10 single point with band energies (8 atoms, 32 k-points, bands at 35 k-points): 16 s on 4 vCPUs (Intel Xeon).", "Our DFT code, r²SCAN+rVV10+SOC single point with band energies (8 atoms, 24 k-points, bands at 11 k-points): 10 s on 16 vCPUs (Intel Xeon).", "Together these used 14 vCPU-minutes."]}}